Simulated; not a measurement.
{"formula": "BaPb3O4", "space_group": "P-62c", "property": "refractive index and optical absorption", "method": {"name": "r²SCAN by independent particles, moved to HSE06's gap, without excitons, local fields, phonons or spin–orbit coupling", "program": "dft", "known_error": "In our tests on 54 crystals with direct gaps over 1.2 eV, it missed the refractive index measured below the gap by 3% on average, while Abbe numbers were about a quarter too high, and absorption near the edge was often only half the measured."}, "notes": ["If p, d or f levels of Pb form a band edge, spin–orbit coupling mixes them, which can shrink the spread between polarisations.", "The onsets share the error of HSE06's gap. In our tests on 150 semiconductors to which it gave 1 to 4 eV, HSE06 missed the measured gap by 0.3 eV on average, and was up to about 1 eV too narrow in ionic ones.", "The remaining notes are on the crystal's structure and ground state.", "The gap in r²SCAN is typically 20 to 30% too narrow, by our tests."], "caution": "Some of these results are doubtful; see the notes after them.", "structure": {"cell": {"a": 7.892, "c": 6.233}, "sites": [["Ba", "2c", "1/3", "2/3", 0.25], ["Pb", "6h", 0.3458, 0.1653, 0.25], ["O", "2d", "2/3", "1/3", 0.25], ["O", "6g", 0.3959, 0, 0]], "relaxed_in": "r²SCAN", "starting_structure": "a calculated one from the Materials Project"}, "values": {"refractive_index_at_long_wavelengths": 2.27, "electronic_permittivity": 5.15, "refractive_index_at_589_nm": 2.4, "refractive_index_at_589_nm_by_polarisation": {"across c": 2.4, "along c": 2.42}, "birefringence_at_long_wavelengths": 0.021, "birefringence_at_589_nm": 0.019, "abbe_number": 12, "onset_of_direct_absorption_at_1_per_μm_eV": 2.95, "onset_above_band_gap_eV": 0.03, "onset_of_direct_absorption_at_10_per_μm_eV": 3.98, "direct_absorption_at_589_nm_per_μm": 0, "efficiency_of_an_ideal_solar_cell_0.5_μm_thick_by_direct_absorption_percent": 5.0}, "ground_state": {"method": "r²SCAN", "program": "dft", "energy_above_hull_meV_per_atom": 0, "magnetic_order": "none"}, "notes_on_the_results": {"notes": ["Every transition is moved up by 0.46 eV, which makes the least direct gap 2.92 eV, as in HSE06. That is also its band gap.", "The transition across r²SCAN's least direct gap, at Γ, is allowed: its Kane energy 2|p|²/m is 3.06 eV, as a mean over polarisations (4.6 across c and 0.00 along c). That is summed over the 2 transitions within about 0.03 eV of the lowest.", "Some polarisation reaches 1 per μm at 2.93 eV, and at 3.37 eV all of them do, a spread of 0.43 eV. By axis, it is first reached at 2.93 eV across c and 3.37 eV along c.", "Up to 10 eV, the mean ε₂, smoothed by 0.1 eV, has a peak of 9.0 at 5.0 eV.", "Sunlight (AM1.5G) offers 2.3 mA/cm² above the band gap of 2.92 eV, of which a film 500 nm thick on a mirror, with no reflection at its front, absorbs 2.1. With only the radiative loss of a perfect absorber with that gap, a film's efficiency would be 5.0%.", "Spin–orbit coupling, which is left out, narrows the least direct gap by 0.07 eV, and may move the onsets by as much."]}, "run_times": {"this_property": ["HSE06 single point with band energies (16 atoms, 36 k-points, bands at 2 k-points): 28 s on 16 vCPUs (AMD EPYC).", "r²SCAN single point with independent-particle optics (16 atoms, 80 k-points, 150 bands, k·p interpolation between the k-points): 74 s on 4 vCPUs (Intel Xeon).", "r²SCAN single point with independent-particle optics (16 atoms, 80 k-points, 1 k-point for the optics, 37 empty bands): 35 s on 4 vCPUs (Intel Xeon).", "Together these used 15 vCPU-minutes."]}}